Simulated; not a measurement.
{"formula": "TiBr2", "space_group": "P-3m1", "property": "relaxed structure and ground state", "method": {"name": "vdW-DF-cx", "program": "VASP 6.6.1", "in_general": "The crystal is relaxed with density functional theory in VASP, a plane-wave PAW code, using vdW-DF-cx, a nonlocal van der Waals functional, with spin. DFT starts from a learned potential's guess (PET-MAD or PET-OMat) where that lies near the starting structure, and from the starting structure too where the guess goes far. A few collinear magnetic orders are tried wherever a moment survives, and the relaxation keeps the starting symmetry unless such an order lowers it. All this is at 0 K, for perfectly ordered crystals, without zero-point energy, spin–orbit coupling or a Hubbard U. VASP gives the energies, forces and stresses, and our own optimiser moves the atoms and the cell, with the stress corrected for the finite cutoff.", "caveats": ["The ground state's runs didn't search the filling of the open d or f shell, so a state of lower energy, perhaps with a gap, may have been missed."]}, "caution": "Some of these results are doubtful; see the notes after them.", "values": {"volume_Å3_per_atom": 23.85, "density_g_per_cm3": 4.82, "formation_energy_eV_per_atom": -1.108, "band_gap_eV": 0.0, "magnetic_order": "antiferromagnetic", "net_spin_moment_μB_per_formula_unit": 0.0, "largest_atomic_spin_moment_μB": 1.2}, "structure": {"cell": {"a": 3.557, "c": 6.53}, "sites": [["Ti", "1a", 0, 0, 0], ["Br", "2d", "1/3", "2/3", 0.2518]], "relaxed_in": "vdW-DF-cx", "starting_structure": "a calculated one from the Materials Project", "before_relaxation": {"space_group": "P-3m1", "cell": {"a": 3.881, "c": 6.424}, "sites": [["Ti", "1a", 0, 0, 0], ["Br", "2d", "1/3", "2/3", 0.2349]]}}, "measured": ["Measured at an unlisted temperature: a = 3.629 Å and c = 6.492 Å (Ehrlich et al., Zeitschrift für anorganische und allgemeine Chemie 312, 80, 1961; COD 1535971). The relaxed volume is 3.4% smaller. Only the cell is compared, since that entry's coordinates are uncertain."], "notes_on_the_results": {"notes": ["Relaxed TiBr₂: space group P-3m1, 3 atoms in the primitive cell, 23.85 Å³ per atom, 4.82 g/cm³", "Neighbours: Ti has 6 Br at 2.63 Å [TiBr₆ octahedron, angles 85 to 95°]. Br has 3 Ti at 2.63 Å. The shortest Ti–Ti distance is 3.56 Å.", "The strongest bonds, judged by their lengths, form layers, and the shortest contact between those is Br–Br at 3.84 Å.", "DFT ends in this structure both from the starting structure and from a learned potential's guess.", "Formation energy: −1.108 eV per atom, from ω-Ti (space group P6/mmm; vdW-DF-cx puts this form 14 meV per atom lower than hcp Ti) and solid Br₂ (space group Cmce).", "Magnetism: antiferromagnetic, with no net moment. Spins are opposed in 2/3 of the Ti–Ti pairs at 3.56 Å. The moments within atomic spheres, whose radii are about 0.4 of each atom's shortest bond and so grow with it, are Ti ±1.20 μB.", "This is the lowest state found from 19 collinear starts. On one structure close to the final one, rougher runs with fewer k-points give the states these energies in meV per Ti, by the share of Ti–Ti pairs that are opposed: this order (2/3 at 3.56 Å, 1/3 at 6.16 Å and all at 6.53 Å), −61; 2/3 at 3.56 Å, 2/3 at 6.16 Å and all at 6.53 Å, −46; 2/3 at 3.56 Å, 2/3 at 6.16 Å and none at 6.53 Å, −44; none at 3.56 Å, none at 6.16 Å and all at 6.53 Å (0.9 μB on Ti), −6.2; parallel (0.7 μB on Ti), 0. With each relaxed and with the full k-points, this state lies 50 meV per Ti below parallel spins.", "By our own fit to the orders' energies, the Ti–Ti pairs at 3.56 Å favour opposed spins, yet this order has 1/3 of them parallel. So a non-collinear order, which this search leaves out, is likely to be lower on the undistorted crystal, although this order's distortion can make up for that.", "This order strains the crystal by up to 1.3% and shifts atoms by up to 0.08 Å, which is averaged out in the structure above. Before that averaging, Ti has 6 Br (4 at 2.62 and 2 at 2.66 Å).", "Band gap (vdW-DF-cx): none, so it is a metal. The density of states at the Fermi level, averaged over about 0.1 eV, is 0.74 per eV per atom."]}, "run_times": {"this_calculation": ["VASP, vdW-DF-cx single point, 25 runs (light settings): from 16 s (3 atoms, 243 k-points) to 4.3 min (12 atoms, 64 k-points, spin-polarised) on 16 vCPUs, summing to 32 min.", "The learned potential PET-OMat, finite-difference Hessian to precondition DFT's relaxation, 15 runs: from 7 s to 12 s (both of those: 3 atoms) on 4 vCPUs (Intel Xeon), summing to 2.2 min.", "VASP, vdW-DF-cx relaxation, 15 runs (spin-polarised): from 69 s (3 atoms, 196 k-points, 3 steps) to 44 min (12 atoms, 512 k-points, 3 steps) on 16 vCPUs, summing to 2.4 h.", "VASP, vdW-DF-cx single point with band energies (12 atoms, 512 k-points, bands at 121 k-points, spin-polarised): 27 min on 16 vCPUs (AMD EPYC).", "Together these used 54 vCPU-hours."]}}